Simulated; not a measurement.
{"property": "hyperfine couplings of a paramagnetic defect, as ESR and ENDOR would see them", "host": "crystalline InGaZnO₄, with Ga and Zn ordered in rows", "formula": "InGaZnO4", "defect": "W on a site of In next to a vacancy of Ga", "symbol": "W_In–v_Ga", "charge": 2, "spin_S": "1", "lies_on": "site 2 of In's 2 kinds (6 O at a mean 2.19 Å in the crystal)", "method": "Every coupling is calculated by DFT, and not measured, in the plane-wave PAW program VASP 6.6.1 (a patched build), with the tensors as in Szász, Hornos, Marsman and Gali (Phys. Rev. B 88, 075202). Each is under its method's name: the screened hybrid HSE06; DD-PBE0, an unscreened hybrid with a share of 1/ε∞ = 0.247 of exact exchange (with ε∞ from r²SCAN in our DFT code); the meta-GGA r²SCAN; or the GGA PBEsol. With less exact exchange a trapped carrier tends to spread further. The cell has 168 sites, on r²SCAN's lattice from our DFT code, with the Γ point alone, a cutoff of 405 eV and the PAW files Ga_d_GW, In_d, O, W_sv_GW and Zn_GW. The starting structure and the spin came from an earlier search over sites, shapes and spins, in r²SCAN and HSE06 in our DFT code. HSE06 relaxed it at that spin, aiming at forces under 0.05 eV/Å. Each method was then made self-consistent at that one structure and spin, from HSE06's orbitals. The contact term includes VASP's perturbative term for the core's polarisation at O, which VASP finds with a GGA's potential in every method. It leaves out the frozen core's polarisation at Ga, In, W and Zn. No zero-field splitting is given, since this method can't give one for spins on heavier atoms or on separate anions. The calculation is scalar-relativistic, with no spin–orbit coupling, and so has no g shift and no orbital term. It has no vibrations either. Nuclear spins, moments and abundances are from EasySpin's table, after Stone (IAEA INDC(NDS)-0658 and 0650). For Zn the quadrupole moment is from Stone's later table (INDC(NDS)-0833).", "lab_check": "For nuclei other than transition-metal guests' own, the method passed its check against 73 measured couplings of 45 centres: HSE06's median error in a coupling's size was 7%, with 65 within 30%. DD-PBE0's was 7%, r²SCAN's 10% and PBEsol's 19%. HSE06's median error in 16 measured quadrupole couplings' sizes was 8%, and 58 of 71 centres had the point group of their source's model. Signs weren't checked, and many of the measured values were read from abstracts or from others' tables. Another 8 measured centres have no finished calculation.", "known_error": "In tests in HSE06 on a few centres, the largest coupling of the atom with the most spin changed by up to 7% in a cell twice as large (5 centres, in SiC, AlN, Si₃N₄ and HfO₂), by up to 3% with a higher cutoff and finer grids (9 centres), and by under 1% when relaxed further (10). In the first two of those tests, weaker couplings changed by up to 11% and 6%. All of those were at the Γ point. For five more centres in smaller cells of InGaZnO₄, In₂O₃ and ZnO, three of them at a mean-value point, the higher cutoff and finer grids changed none by over 4%. In narrower gaps the spin reaches further, and the errors are larger: for Se⁺ in Si, in PBEsol, 512 sites on a mesh changed the nearest Si's coupling by about 20%, and a weaker one by over a factor of two. Each PAW file was tested on a few small radicals or free ions, against all-electron X2C in PySCF in the same functional, with the coupling's operator by our own code. Each isotope below has VASP's error in a for the worst test with s-like spin, and for the worst with pure p or d spin, whose a comes from polarisation alone, where there was such a test. Those errors are percentages of the all-electron HSE06 value, and a positive one lies on the side away from zero. With p or d spin, much of r²SCAN's and PBEsol's difference from HSE06 in a is this error in the core's treatment, so b and the atoms' spins compare the functionals more fairly. The field gradients weren't tested in that way. Quadrupole couplings of B, Zn, Ga, Ge and In may be somewhat off. Searching 61 defects again, with three times the random moves, found a lower state at 7 of their 183 stable charges (4%).", "definitions": "Couplings are for H = S·A·I, with the state's whole spin S, and include the sign of the isotope's magnetic moment. The isotropic part a is the contact term. The axial part b is half of the dipolar principal value of largest size, so an axial tensor has a + 2b along its axis and a − b across it. At g = 2, 28.0 MHz splits a line by 1 mT. Vzz is the electric field gradient's principal value of largest size, and η is |Vxx − Vyy|/|Vzz|. In the methods other than HSE06, b and Vzz are from the principal values whose axes lie nearest to HSE06's. An atom's spin is the net spin, in electrons, of all the space that is nearer to it than to any other atom, so a vacancy's is shared among its neighbours. The parts by angular momentum are those within its PAW sphere, which misses much of a diffuse orbital and can take in some of a neighbour's. Places are in Å from the defect's middle. They and the axes are in the Cartesian frame of the primitive cell below. A small v is a vacancy.", "notes": ["No a is given in r²SCAN for W. In the other methods it may be well off too, through the PAW file. "], "structure_in_HSE06": {"in_words": "One W lies 0.54 Å from a 6-fold site of In, with 7 O at 1.79 to 2.44 Å. A 5-fold site of Ga is empty, 3.21 Å from the W.", "atoms_as_element_x_y_z_spin": ["W 0.84 -0.52 -1.27 0.00", "O -0.60 0.46 -0.84 0.01", "O 2.36 0.52 -0.88 0.00", "O 0.72 -2.37 -0.77 0.00", "O 1.07 -0.66 0.77 0.00", "O 2.13 -1.29 -2.69 0.00", "O -2.62 -0.54 1.62 0.89", "O -0.90 2.63 1.46 0.83", "O -0.61 -1.29 -2.65 0.00", "O -0.84 0.50 3.58 0.02", "O 0.85 1.35 -2.84 0.00"]}, "spin_on_all_atoms_by_element": {"HSE06": {"Ga": -0.01, "In": 0.0, "O": 1.98, "W": 0.0, "Zn": 0.04}, "DD-PBE0": {"Ga": -0.01, "In": 0.0, "O": 1.98, "W": 0.0, "Zn": 0.04}, "r²SCAN": {"Ga": -0.02, "In": 0.0, "O": 1.93, "W": 0.0, "Zn": 0.1}, "PBEsol": {"Ga": -0.01, "In": 0.0, "O": 1.86, "W": 0.0, "Zn": 0.16}}, "isotopes": {"¹⁸³W": {"I": "1/2", "γ/2π_MHz/T": 1.796, "natural_abundance_percent": 14.31, "tests_on_radicals": {"with pure d spin": {"all_electron_a_in_HSE06_MHz": -355, "VASP's_error_percent": {"HSE06": 28, "r²SCAN": 46, "PBEsol": 16}}}}, "¹⁷O": {"I": "5/2", "γ/2π_MHz/T": -5.774, "Q_barn": -0.0256, "natural_abundance_percent": 0.038, "tests_on_radicals": {"with s-like spin": {"all_electron_a_in_HSE06_MHz": -275, "VASP's_error_percent": {"HSE06": 3, "r²SCAN": 15, "PBEsol": 6}}, "with pure p spin": {"all_electron_a_in_HSE06_MHz": -58.8, "VASP's_error_percent": {"HSE06": 5, "r²SCAN": 69, "PBEsol": 19}}, "VASP's_error_in_b_in_HSE06_percent": 2}}, "⁶⁹Ga": {"I": "3/2", "γ/2π_MHz/T": 10.248, "Q_barn": 0.171, "natural_abundance_percent": 60.108, "tests_on_radicals": {"with s-like spin": {"all_electron_a_in_HSE06_MHz": 1783, "VASP's_error_percent": {"HSE06": -1, "r²SCAN": -3, "PBEsol": 0}}, "with pure p spin": {"all_electron_a_in_HSE06_MHz": -310, "VASP's_error_percent": {"HSE06": 22, "r²SCAN": 31, "PBEsol": 5}}, "VASP's_error_in_b_in_HSE06_percent": -2}}, "⁶⁷Zn": {"I": "5/2", "γ/2π_MHz/T": 2.669, "Q_barn": 0.122, "natural_abundance_percent": 4.1, "tests_on_radicals": {"with s-like spin": {"all_electron_a_in_HSE06_MHz": 577, "VASP's_error_percent": {"HSE06": -2, "r²SCAN": -1, "PBEsol": 0}}, "VASP's_error_in_b_in_HSE06_percent": 3}}, "¹¹⁵In": {"I": "9/2", "γ/2π_MHz/T": 9.386, "Q_barn": 0.77, "natural_abundance_percent": 95.71, "tests_on_radicals": {"with s-like spin": {"all_electron_a_in_HSE06_MHz": 3007, "VASP's_error_percent": {"HSE06": -3, "r²SCAN": 0, "PBEsol": 1}}, "with pure p spin": {"all_electron_a_in_HSE06_MHz": -489, "VASP's_error_percent": {"HSE06": -3, "r²SCAN": 2, "PBEsol": -2}}, "VASP's_error_in_b_in_HSE06_percent": 0}}}, "about_the_shells": "No symmetry was imposed on the runs. The approximate point group has those of the crystal's operations that keep the nearby atoms within 0.07 Å (0.2 Å in a flexible network, if its bonds match), and the main spins and their couplings within 15%, in HSE06 or on a mesh if one was run. Spins and tensors are averaged over it, since the supercell and its k-point often have less symmetry than the defect. Where they split like nuclei by more than that, the group found is too low. A shell is the nuclei of one element that lie about as far from the defect's middle and whose principal values match within about 5% of the largest, by symmetry or by chance. Its values are their mean, and its place, neighbours and axis are those of one of them. Only the defect's own atoms, those with the most spin and the most strongly coupled are given, and none that lies nearly as close to the defect's image in the next cell. The values are for one frozen structure, whose spin can be gathered on fewer atoms than ESR finds. A real centre that hops or tunnels between like distortions shows their average, and one on another of the host's sites may differ.", "approximate_point_group": "C1", "shells": [{"nucleus": "¹⁸³W", "count": 1, "role": "the defect's own", "place_Å": "0.84 -0.52 -1.27", "from_the_nearest_atom_with_the_most_spin_Å": 4.5, "neighbours": "7 O at 1.79 to 2.44 Å", "spin_on_each_atom": {"HSE06": 0.0, "DD-PBE0": 0.0, "r²SCAN": 0.0, "PBEsol": -0.001}, "isotropic_a_MHz": {"HSE06": 0.07, "DD-PBE0": 0.07, "PBEsol": -0.08}, "axial_b_MHz": {"HSE06": 0.03, "DD-PBE0": 0.03, "r²SCAN": 0.03, "PBEsol": 0.02}, "principal_values_in_HSE06_MHz": [0.13, 0.05, 0.03]}, {"nucleus": "¹⁷O", "count": 1, "role": "the one with the most spin in HSE06", "place_Å": "-2.62 -0.54 1.62", "neighbours": "2 Zn at 1.96 to 1.97 Å and 1 Ga at 2.16 Å", "spin_on_each_atom": {"HSE06": 0.888, "DD-PBE0": 0.888, "r²SCAN": 0.793, "PBEsol": 0.617}, "spin_in_its_sphere_in_HSE06": {"s": 0.013, "p": 0.699}, "isotropic_a_MHz": {"HSE06": -24.6, "DD-PBE0": -24.4, "r²SCAN": -47.8, "PBEsol": -11.2}, "core's_part_of_a_in_HSE06_MHz": 55.3, "axial_b_MHz": {"HSE06": -64.6, "DD-PBE0": -64.7, "r²SCAN": -58.5, "PBEsol": -44.4}, "principal_values_in_HSE06_MHz": [-154, 40.1, 39.9], "axis_of_b_in_HSE06": "0.75 0.46 -0.48", "quadrupole_coupling_eQVzz/h_MHz": {"HSE06": -14.6, "DD-PBE0": -14.6, "r²SCAN": -12.6, "PBEsol": -8.52}, "η_in_HSE06": 0.1}, {"nucleus": "¹⁷O", "count": 1, "place_Å": "-0.90 2.63 1.46", "from_the_nearest_atom_with_the_most_spin_Å": 3.6, "neighbours": "1 Ga at 1.88 Å and 1 Zn at 1.98 Å", "spin_on_each_atom": {"HSE06": 0.829, "DD-PBE0": 0.83, "r²SCAN": 0.713, "PBEsol": 0.554}, "spin_in_its_sphere_in_HSE06": {"s": 0.012, "p": 0.67}, "isotropic_a_MHz": {"HSE06": -23.4, "DD-PBE0": -23.2, "r²SCAN": -44.7, "PBEsol": -11.1}, "core's_part_of_a_in_HSE06_MHz": 53.3, "axial_b_MHz": {"HSE06": -62.0, "DD-PBE0": -62.1, "r²SCAN": -54.1, "PBEsol": -40.4}, "principal_values_in_HSE06_MHz": [-147, 38.8, 38.4], "axis_of_b_in_HSE06": "-0.09 0.20 0.98", "quadrupole_coupling_eQVzz/h_MHz": {"HSE06": -13.8, "DD-PBE0": -13.8, "r²SCAN": -11.5, "PBEsol": -8.05}, "η_in_HSE06": 0.44}, {"nucleus": "⁶⁹Ga", "count": 1, "place_Å": "-2.57 3.45 1.21", "from_the_nearest_atom_with_the_most_spin_Å": 4.01, "neighbours": "5 O at 1.86 to 2.17 Å", "spin_on_each_atom": {"HSE06": -0.011, "DD-PBE0": -0.01, "r²SCAN": -0.011, "PBEsol": -0.007}, "spin_in_its_sphere_in_HSE06": {"s": -0.005, "p": -0.011, "d": 0.001}, "isotropic_a_MHz": {"HSE06": -46.5, "DD-PBE0": -46.1, "r²SCAN": -45.2, "PBEsol": -40.8}, "axial_b_MHz": {"HSE06": -0.49, "DD-PBE0": -0.49, "r²SCAN": -0.55, "PBEsol": -0.27}, "principal_values_in_HSE06_MHz": [-47.5, -46.3, -45.6], "axis_of_b_in_HSE06": "0.92 -0.29 0.26", "quadrupole_coupling_eQVzz/h_MHz": {"HSE06": -13.2, "DD-PBE0": -13.3, "r²SCAN": -12.1, "PBEsol": -11.6}, "η_in_HSE06": 0.89}, {"nucleus": "⁶⁹Ga", "count": 1, "place_Å": "-2.42 -0.40 3.76", "from_the_nearest_atom_with_the_most_spin_Å": 2.16, "neighbours": "5 O at 1.82 to 2.16 Å", "spin_on_each_atom": {"HSE06": -0.005, "DD-PBE0": -0.005, "r²SCAN": -0.007, "PBEsol": -0.007}, "spin_in_its_sphere_in_HSE06": {"s": -0.003, "p": -0.005, "d": 0.001}, "isotropic_a_MHz": {"HSE06": -25.7, "DD-PBE0": -25.6, "r²SCAN": -27.2, "PBEsol": -29.0}, "axial_b_MHz": {"HSE06": -0.32, "DD-PBE0": -0.33, "r²SCAN": -0.47, "PBEsol": -0.46}, "principal_values_in_HSE06_MHz": [-26.4, -25.6, -25.2], "axis_of_b_in_HSE06": "0.71 0.53 0.47", "quadrupole_coupling_eQVzz/h_MHz": {"HSE06": -16.7, "DD-PBE0": -16.7, "r²SCAN": -14.4, "PBEsol": -11.8}, "η_in_HSE06": 0.56}, {"nucleus": "¹⁷O", "count": 1, "place_Å": "-2.48 3.35 3.38", "from_the_nearest_atom_with_the_most_spin_Å": 4.27, "neighbours": "2 Ga at 1.89 to 2.17 Å and 2 Zn at 1.98 to 1.99 Å", "spin_on_each_atom": {"HSE06": 0.07, "DD-PBE0": 0.07, "r²SCAN": 0.078, "PBEsol": 0.081}, "spin_in_its_sphere_in_HSE06": {"s": 0.003, "p": 0.064}, "isotropic_a_MHz": {"HSE06": -10.4, "DD-PBE0": -10.4, "r²SCAN": -10.2, "PBEsol": -5.75}, "core's_part_of_a_in_HSE06_MHz": 5.15, "axial_b_MHz": {"HSE06": -6.25, "DD-PBE0": -6.22, "r²SCAN": -6.7, "PBEsol": -6.29}, "principal_values_in_HSE06_MHz": [-22.9, -4.18, -4.14], "axis_of_b_in_HSE06": "0.74 -0.39 -0.56", "quadrupole_coupling_eQVzz/h_MHz": {"HSE06": 2.83, "DD-PBE0": 2.83, "r²SCAN": 2.93, "PBEsol": 2.95}, "η_in_HSE06": 0.96}, {"nucleus": "⁶⁷Zn", "count": 1, "place_Å": "-0.80 2.40 3.81", "from_the_nearest_atom_with_the_most_spin_Å": 4.09, "neighbours": "4 O at 1.92 to 2.00 Å", "spin_on_each_atom": {"HSE06": 0.017, "DD-PBE0": 0.017, "r²SCAN": 0.036, "PBEsol": 0.049}, "spin_in_its_sphere_in_HSE06": {"s": -0.007, "p": -0.006, "d": 0.029}, "isotropic_a_MHz": {"HSE06": -13.7, "DD-PBE0": -13.6, "r²SCAN": -16.1, "PBEsol": -11.4}, "axial_b_MHz": {"HSE06": 1.66, "DD-PBE0": 1.66, "r²SCAN": 2.7, "PBEsol": 3.12}, "principal_values_in_HSE06_MHz": [-15.7, -15.1, -10.4], "axis_of_b_in_HSE06": "-0.07 -0.05 1.00", "quadrupole_coupling_eQVzz/h_MHz": {"HSE06": -10.0, "DD-PBE0": -10.0, "r²SCAN": -10.7, "PBEsol": -10.3}, "η_in_HSE06": 0.93}, {"nucleus": "¹¹⁵In", "count": 1, "place_Å": "-0.80 2.46 -1.93", "from_the_nearest_atom_with_the_most_spin_Å": 4.99, "neighbours": "6 O at 2.11 to 2.29 Å", "spin_on_each_atom": {"HSE06": -0.001, "DD-PBE0": -0.001, "r²SCAN": -0.001, "PBEsol": -0.001}, "spin_in_its_sphere_in_HSE06": {"p": -0.001}, "isotropic_a_MHz": {"HSE06": -5.28, "DD-PBE0": -5.16, "r²SCAN": -6.61, "PBEsol": -8.34}, "axial_b_MHz": {"HSE06": 0.11, "DD-PBE0": 0.11, "r²SCAN": 0.1, "PBEsol": 0.07}, "principal_values_in_HSE06_MHz": [-5.47, -5.33, -5.06], "axis_of_b_in_HSE06": "0.03 0.81 -0.59", "quadrupole_coupling_eQVzz/h_MHz": {"HSE06": 214, "DD-PBE0": 214, "r²SCAN": 204, "PBEsol": 207}, "η_in_HSE06": 0.71}], "agreement_between_methods": {"about": "Each is against HSE06. The overlap is 1 − Σ|s − s′|/Σ(|s| + |s′|) over all atoms, and is 1 where their spins are the same. The counts and the mean are over the shells above that have a principal value of 5 MHz or more in HSE06, and the mean is of the changes' sizes, in the principal value whose axis lies nearest to that of HSE06's largest. DD-PBE0 has nearly HSE06's share of exact exchange in this host, so their agreement is little test.", "DD-PBE0": {"overlap_of_the_atoms'_spins": 1.0, "shells_with_the_same_sign_of_a": "7 of 7", "same_strongest_shell": true, "mean_change_in_the_largest_principal_value_percent": 1}, "r²SCAN": {"overlap_of_the_atoms'_spins": 0.89, "shells_with_the_same_sign_of_a": "7 of 7", "same_strongest_shell": true, "mean_change_in_the_largest_principal_value_percent": 10}, "PBEsol": {"overlap_of_the_atoms'_spins": 0.73, "shells_with_the_same_sign_of_a": "7 of 7", "same_strongest_shell": true, "mean_change_in_the_largest_principal_value_percent": 25}}, "host_crystal": {"space_group": "P2/m", "primitive_cell_Å": ["6.6346 0.0248 0.0275", "-1.6479 2.8543 0.0000", "1.6985 0.9806 8.6074"], "supercell_matrix": [[-2, -3, 1], [0, 3, -1], [-1, -3, -1]], "nearest_image_Å": 13.2}, "run_times": ["a rough start in PBEsol or PBEsol+U, an HSE06 relaxation, and the couplings in HSE06 and then in the three other methods, in VASP (167 atoms): 8,441 s on 32 vCPUs (Intel Xeon)."]}